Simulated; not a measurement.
{"fragment": "AlHF", "formula": "AlHF", "face": "IrAl(110)", "about": "Part of a network of reactions for the thermal atomic layer deposition of IrAl on itself. The slab was cut from the crystal at rev-vdW-DF2's lattice (a = 3.006 Å), and is 6.5 Å thick, with its lowest 50% of atoms held and Al and Ir outermost. In rev-vdW-DF2 it had the lowest surface energy, by only 1 to 3%, of 8 endings of 5 low-index faces that aren't polar, each in its smallest cell, at chemical potentials midway between those of the film's equilibria with its two neighbouring solids. In rev-vdW-DF2's tests of this slab with Cl, CO and an adatom, a finer k-mesh than the energies' moved an energy of adsorption by up to 0.04 eV (2.2%), a wider cell (where the site was the same) by 0.02 eV (1.0%), and more held layers by 0.08 eV (4.1%), where the percentages are of those energies' mean size.", "method": "Plane-wave PAW DFT. rev-vdW-DF2 made the structures and vibrations, from starts that learned potentials proposed, and r²SCAN+rVV10, optB88-vdW and RPBE are single points on those structures. optB88-vdW is close kin to rev-vdW-DF2, so their agreement shows little, and RPBE has no dispersion, so it binds large fragments too weakly. A star marks what is adsorbed. Each fragment is alone in its cell on a clean face, where a film that grows is crowded and rough. Energies are electronic, with no zero-point energy unless they say so. The slab is Al32Ir32, with its lowest 32 atoms held, in a cell of 1.02 nm² by 22.5 Å, with a dipole correction. Its k-mesh is 2×2 shifted for structures and 3×3 for energies, which are extrapolated from a Gaussian smearing of 0.2 eV. Each energy had a search for lower electronic states. rev-vdW-DF2's also tested for a magnet, and the other methods have spin only where it found one. Free molecules and solids were relaxed in rev-vdW-DF2 too, in cells and meshes of their own, and each method has one cutoff for them and the slab. Atoms count as bonded within 1.22 times the sum of their covalent radii plus 0.1 Å, and hollows of different stacking aren't told apart. Wavenumbers are with the slab held still, so by the reduced mass the stretch of a bond to one of its atoms is too low, by up to about half where that atom is much the lighter.", "search": "The learned potential PET-MAD relaxed 40 starts, which were made by docking it at random sites. It then tried 16 changes to the lowest. Another learned potential relaxed 96 more starts. DFT relaxed 5 of the proposed structures. Its state came from none of those searches' starts, but from a second search or a saddle's descent.", "known_errors": ["Against 9 binding energies of H, O and small molecules on Ru, Rh and Ir, derived from measurements, the mean absolute error was 0.33 eV (29% of the mean size) in rev-vdW-DF2, 0.49 (43%) in r²SCAN+rVV10, 0.33 (29%) in optB88-vdW and 0.29 (25%) in RPBE. In rev-vdW-DF2, all of them were too strong. RPBE's error is mostly that of NH₃ and two alkanes, which it binds too weakly or not at all. In rev-vdW-DF2, 7 differences between them of over 0.2 eV (0.61 on average) were 25% off, and 100% had the right sign. So rev-vdW-DF2 missed our pass mark (0.2 eV and 25%, with differences under 50% off and 85% right in sign). Trends between faces are barely tested. No measured case had a halogen, a precursor or a large ligand, or was on Mo or a compound.", "In all 26 whole reactions that were checked against tabulated enthalpies (of metal halides, carbonyls and RuO₄), all four methods put the way from the gaseous precursor to the film too far uphill, by a mean 1.6 to 1.9 eV a molecule (47% to 57% of the mean size). Their spread doesn't show this error, and how it's shared among the steps is unknown.", "A random 75 early fragments were searched again, about three times as hard and from another seed. In rev-vdW-DF2 that found a state over 0.1 eV lower (3% of a mean formation energy) in 6 of them, by at most 0.8 eV. The larger ones among them had had about 50 to 65 starts on PET-MAD, where later ones have 112."], "first_starts_that_became_something_else_on_PET-MAD": {"AlF* + H*": 26}, "formation_energy_eV": {"reaction": "Al(solid) + HF(g) → AlHF*", "rev-vdW-DF2": -3.6, "r²SCAN+rVV10": -3.96, "optB88-vdW": -3.67, "RPBE": -3.23, "range": "0.73 eV, 20% of their mean size (0.36 eV without RPBE)", "signs": "agree"}, "in_rev-vdW-DF2": {"bonded": "Al to 2 Al and 2 Ir; H to 1 Ir", "bonds_to_the_slab_Å": {"Al1–Ir(s)": [2.38, 2.51], "Al1–Al(s)": [2.92, 2.93], "H3–Ir(s)": [1.64]}, "own_bonds_Å": {"Al1–F2": 1.66}, "bader_charge_e": 1.03, "bader_charges_e": {"Al1": 2.08, "F2": -0.87, "H3": -0.18}, "work_function_eV": {"clean": 5.22, "with_it": 5.47}, "d_band_centre_of_the_bonded_atoms_when_clean_eV": -1.69, "largest_move_of_a_slab_atom_Å": 0.21, "wavenumbers_cm-1": "60 103 139 219 222 271 577 842 1967", "poses_and_their_eV_above_it_on_the_structures_mesh": [["Al to 2 Al and 2 Ir; H to 1 Ir", 0.0], ["Al to 2 Al and 2 Ir; F to 1 Al", 0.62], ["Al to 2 Al and 2 Ir; H to 1 Al", 0.79]], "structure_Å": "Al1 0.00 0.00 1.80; F2 -0.05 -0.08 3.45; H3 -1.12 -1.78 1.55; Al(s) -1.88 1.15 -0.10; Al(s) 1.74 -1.40 -0.11; Ir(s) 0.78 1.09 -0.16; Ir(s) -0.98 -1.39 -0.04"}, "notes_on_the_results": {"doubts": ["It is 0.62 eV higher in rev-vdW-DF2 in the lowest pose found with no bond past the usual limit."]}, "run_times": ["a search for a fragment's poses with the learned potential PET-MAD (67 atoms): 125 s on 16 vCPUs (AMD EPYC).", "relaxations with a learned potential, and not DFT (67 atoms): 15 s on one shared H100.", "rev-vdW-DF2 relaxation of a slab, 6 runs (64 to 67 atoms): 18 to 166 s each on 16 vCPUs (AMD EPYC, Intel Xeon).", "rev-vdW-DF2 single point on a slab, with a search for lower electronic states, 3 runs (64 to 67 atoms): 18 to 173 s each on 16 vCPUs (AMD EPYC).", "r²SCAN+rVV10 single point on a slab, with a search for lower electronic states, 2 runs (64 to 67 atoms): 67 to 69 s each on 16 vCPUs (AMD EPYC).", "optB88-vdW single point on a slab, with a search for lower electronic states, 2 runs (64 to 67 atoms): 24 to 28 s each on 16 vCPUs (AMD EPYC).", "RPBE single point on a slab, with a search for lower electronic states, 2 runs (64 to 67 atoms): 18 to 22 s each on 16 vCPUs (AMD EPYC).", "rev-vdW-DF2 force constants of an adsorbate by finite differences in the DFT code (67 atoms): 151 s on 16 vCPUs (AMD EPYC)."]}